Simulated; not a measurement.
{"formula": "W8Cr", "space_group": "I4/mmm", "property": "plasma frequency and Fermi velocity", "method": {"name": "r²SCAN", "program": "The DFT code and BoltzTraP2 26.3.1", "known_error": "In our tests on 28 metals, its plasma frequencies missed the measured ones by 13% in the median and were mostly too high, most of all in the magnets Fe and FeSn, at 1.7 and 2.6 times the measured."}, "notes": ["BoltzTraP2 interpolated the bands from 383 irreducible k-points. The sums over the Fermi surface are at 300 K, without spin–orbit coupling. The plasma frequency is Drude's, unscreened. All electrons are taken to have one mean free path λ, which isn't calculated. Correlations that make electrons heavier are left out.", "The remaining notes are on the crystal's structure and ground state.", "r²SCAN puts the magnetic metals Cr, Fe and Co too low in energy beside many of their compounds, so one that has been made can seem unstable, most of all where that element is among its competing phases."], "structure": {"cell": {"a": 9.414, "c": 3.143}, "sites": [["W", "8h", 0.3361, 0.3361, 0], ["W", "8i", 0.3315, 0, 0], ["Cr", "2a", 0, 0, 0]], "relaxed_in": "r²SCAN", "starting_structure": "a calculated one from the Alexandria database"}, "values": {"plasma_frequency_eV": 6.35, "rms_fermi_velocity_1e5_m_per_s": 7.8, "resistivity_times_mean_free_path_1e-16_ohm_m2": 10.0, "lowest_plasma_frequency_eV": 6.27, "highest_plasma_frequency_eV": 6.51, "resistivity_times_mean_free_path_along_best_axis_1e-16_ohm_m2": 9.43, "resistivity_times_mean_free_path_along_worst_axis_1e-16_ohm_m2": 10.3}, "ground_state": {"method": "r²SCAN", "program": "dft", "energy_above_hull_meV_per_atom": 69, "magnetic_order": "none"}, "notes_on_the_results": {"notes": ["The plasma frequency is 6.27 eV in the ab plane and 6.51 along c, with a root mean square of 6.35. On their own k-mesh, these sums have 0.39 states per eV and atom at the Fermi level.", "The resistivity times λ is 10.3 × 10⁻¹⁶ Ω m² in the ab plane and 9.43 along c, with a harmonic mean of 10.0."]}, "run_times": {"this_property": ["r²SCAN single point with band energies (9 atoms, 375 k-points, bands at 78 k-points): 32 s on 4 vCPUs (Intel Xeon).", "r²SCAN single point with band energies, 4 runs (9 atoms, 375 k-points): from 6 s (bands at 159 k-points) to 11 s (bands at 383 k-points) on 16 vCPUs, summing to 35 s.", "BoltzTraP2, band interpolation and Boltzmann transport, 3 runs (9 atoms, 12 bands): from 16 s (78 irreducible k-points) to 25 s (383 irreducible k-points) on 4 vCPUs (Intel Xeon), summing to 59 s.", "Together these used 15 vCPU-minutes."]}}